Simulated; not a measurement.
{"material": "amorphous SiO₂/largely crystalline HfO₂ with an oxide layer of 75% Ba and 25% Po", "family": "dipole layers between amorphous silica and largely crystalline hafnia", "design": {"dopant": "Ba", "codopant": "Po", "share": 25}, "added_cations_1e14_per_cm2": {"Ba": 5.44, "Po": 1.81}, "method": "Learned potentials made this structure. NEP89 quenched the two films, and PET-MAD relaxed them, and then, with every mass set to 25 u, melted the middle of the stack at 5000 K, held it at 3200 K for 4.5 ps, cooled it to 1400 K in 9 ps and then to 100 K, and relaxed it. r²SCAN at 500 eV (PAW, Γ point, dipole correction) then relaxed it for up to 12 steps, towards 0.12 eV/Å. Atoms tagged 0 stayed where the potentials put them, and those tagged 2 moved as one body. The undoped stacks' and crystalline oxides' values were calculated beforehand in the DFT code, with the same PAW files. A threshold shift is the vacuum step of a blank, which is the same stack with a layer of HfO₂, less this stack's.", "check_against_measurements": "This method missed its check: for six elements, differences between mean shifts were 0.32 V off, where 0.25 was allowed and predicting no change gives 0.44. That supports a large change's direction, and not its size. The other quantities are unchecked. No measured shift was compared for Ba. No measured shift was compared for Po.", "limits": "There is no silicon channel, gate metal or fixed charge, and the layer was put at the interface by hand. The potentials have no explicit long-range electrostatics. PET-MAD's energies favour large dipoles more than r²SCAN's do, so it probably exaggerates differences between layers. The slab's free faces can set its gap. The melt's height is fixed by an assumed volume for each oxide, which the added thickness mostly repeats.", "note": "This is one small glass. Its step scatters from glass to glass by 0.6 to 1.2 V, depending on the layer, so only the mean of many is a prediction. A state's shares are as the DFT code divides it among the atoms, and another division would give other shares.", "zero_of_the_shifts": "The blank only adds HfO₂ to HfO₂, which should shift nothing, yet its vacuum step lies 0.26 ± 0.05 V from that of the stack with no layer, for an unknown cause. So the zero of these shifts is unsure by about that much, and those from the blank were mostly more negative than the measured ones.", "threshold_shift_of_all_cells_V": {"mean": -1.208, "standard_error": 0.083, "cells": 128, "mean_from_the_stack_with_no_layer": -0.944}, "r2SCAN": {"vacuum_step_hafnia_less_silica_eV": 0.286, "slab_gap_eV": 3.215, "highest_filled_state_shares": {"O": 0.95, "Si": 0.0, "Hf": 0.05, "Ba": 0.0, "Po": 0.0}, "lowest_empty_state_shares": {"O": 0.49, "Si": 0.0, "Hf": 0.09, "Ba": 0.02, "Po": 0.39}, "threshold_shift_V": -2.108, "largest_force_left_eV_per_angstrom": 0.177, "dopants": {"Ba": {"effective_coordination_number": 6.25, "oxygen_bond_angstrom": 2.73, "share_of_its_oxygens_on_Si": 0.43, "share_of_its_oxygens_on_Hf": 0.68}, "Po": {"effective_coordination_number": 3.41, "oxygen_bond_angstrom": 2.063, "share_of_its_oxygens_on_Si": 0.0, "share_of_its_oxygens_on_Hf": 1.0}}, "Si_O_Si_bridges": 43, "oxygens_on_one_Si": 10, "O_O_bonds": 0}, "structure_from_the_learned_potentials": {"cell_angstrom": [10.5, 10.5, 30.0], "elements": "O O Si O O O O O O Si Si Si Si O O Si O Si O O O Si Si O O Si O O Si O O O O Si O Si Si O O Si O O O O O O O O Si O O O Si O O O O Si Si Si Si O Si Si O O O O O Si O O Hf O O Hf O Hf Hf O O O Hf Hf O O Hf O Hf O Hf O O O Hf O Hf O O O O O Hf O O O O O O O O O O O O O O O O Hf O O Hf Hf O O O Hf O O Hf Hf O O O Hf O O Hf Hf O Hf Hf Hf O Ba Po O O O O Po Ba Ba O Ba O O O Ba O Ba", "tags": "110010010100100011101110111010101001111001101001011001010110000100111010212121212121211122222212111112212222111211112111111211222211222212212122111111111111111111", "positions_angstrom": [[9.372, 2.154, 10.031], [4.294, 8.571, 10.059], [0.344, 5.976, 6.372], [9.718, 9.804, 5.561], [4.522, 2.943, 10.98], [4.152, 6.838, 8.059], [7.251, 0.693, 5.445], [0.044, 8.074, 12.442], [0.529, 8.757, 7.679], [8.121, 2.485, 11.003], [0.458, 9.596, 9.052], [3.5, 6.407, 6.632], [2.975, 5.277, 14.034], [6.832, 5.11, 6.922], [0.654, 3.058, 8.104], [5.507, 4.121, 6.791], [6.956, 10.353, 9.876], [7.086, 10.166, 11.435], [7.886, 5.776, 9.25], [6.113, 8.684, 8.065], [9.567, 5.461, 13.507], [5.48, 3.759, 9.913], [6.93, 6.218, 10.515], [4.323, 5.068, 6.175], [4.465, 9.113, 14.58], [10.008, 9.371, 11.688], [3.864, 4.41, 12.961], [5.189, 3.599, 8.299], [0.35, 2.062, 9.361], [5.562, 2.706, 5.919], [3.925, 6.629, 14.393], [8.28, 10.356, 7.648], [8.717, 3.298, 12.284], [6.818, 10.139, 8.332], [4.544, 0.043, 5.529], [1.847, 1.087, 11.677], [3.984, 2.832, 12.557], [3.372, 8.304, 12.438], [9.654, 9.42, 10.084], [5.759, 1.071, 6.082], [3.595, 9.379, 7.679], [1.732, 5.974, 13.3], [6.992, 3.194, 10.125], [9.48, 6.137, 7.302], [2.49, 2.134, 12.75], [8.721, 3.647, 7.652], [3.735, 7.748, 5.67], [1.571, 8.946, 9.994], [0.486, 8.895, 6.045], [7.408, 1.253, 11.806], [6.752, 7.731, 10.899], [1.92, 6.02, 6.85], [4.563, 8.34, 8.483], [7.564, 5.563, 11.864], [1.916, 9.595, 5.6], [5.51, 5.351, 10.277], [0.292, 7.362, 5.476], [4.113, 9.382, 11.438], [8.249, 4.699, 13.042], [8.717, 0.44, 6.177], [3.476, 9.358, 6.051], [0.119, 4.393, 5.893], [10.071, 3.192, 6.888], [3.286, 8.134, 14.094], [9.642, 1.796, 6.175], [0.574, 0.648, 8.675], [3.17, 0.183, 11.352], [1.463, 2.166, 10.512], [4.898, 1.966, 13.59], [8.234, 5.179, 7.789], [8.395, 9.571, 12.271], [5.866, 0.78, 7.678], [6.694, 5.967, 23.028], [8.112, 9.902, 18.039], [4.945, 7.081, 22.737], [8.387, 7.116, 20.365], [6.693, 4.594, 24.5], [1.32, 10.06, 20.252], [1.447, 3.304, 24.128], [5.057, 1.929, 16.562], [3.196, 4.595, 24.499], [6.673, 0.55, 20.908], [8.446, 8.554, 24.124], [0.079, 6.907, 14.367], [1.448, 9.809, 22.542], [10.249, 0.791, 20.922], [1.8, 4.811, 17.138], [10.109, 6.087, 20.953], [3.194, 5.967, 23.026], [3.195, 9.844, 24.5], [10.195, 0.721, 23.024], [10.195, 4.597, 24.501], [3.195, 2.154, 24.555], [6.695, 7.404, 24.553], [1.423, 6.806, 20.252], [1.447, 4.558, 22.544], [8.509, 8.116, 17.094], [2.045, 8.463, 19.368], [10.474, 8.491, 17.107], [6.581, 0.143, 15.662], [6.359, 7.484, 16.696], [8.443, 4.559, 22.546], [8.446, 3.303, 24.128], [0.438, 3.303, 17.505], [10.195, 2.155, 24.552], [3.194, 7.403, 24.551], [4.945, 1.832, 22.738], [10.195, 7.406, 24.552], [8.206, 2.17, 16.564], [0.722, 5.97, 15.947], [3.78, 6.1, 17.434], [8.444, 9.808, 22.54], [7.196, 4.493, 14.211], [7.168, 8.709, 20.366], [2.886, 4.378, 15.348], [5.316, 10.303, 18.48], [8.445, 7.083, 22.737], [0.973, 0.4, 18.365], [9.957, 8.78, 20.276], [6.876, 1.078, 17.633], [3.253, 0.205, 20.698], [6.956, 5.924, 20.928], [1.271, 9.794, 16.527], [6.695, 0.718, 23.028], [4.876, 7.828, 19.46], [1.202, 5.499, 18.889], [10.194, 9.847, 24.494], [1.446, 8.554, 24.124], [4.945, 9.805, 22.543], [1.447, 1.835, 22.737], [8.506, 10.32, 20.233], [4.756, 0.57, 15.07], [4.946, 4.556, 22.542], [6.696, 2.154, 24.554], [6.696, 9.845, 24.499], [4.946, 8.551, 24.127], [8.582, 1.603, 19.052], [8.445, 1.834, 22.737], [3.195, 0.718, 23.028], [9.948, 1.678, 17.492], [1.445, 7.084, 22.736], [5.264, 9.612, 20.415], [10.194, 5.969, 23.028], [4.946, 3.302, 24.126], [8.488, 6.717, 18.449], [8.556, 1.307, 14.236], [3.838, 1.675, 18.258], [0.023, 0.616, 15.834], [3.131, 0.223, 16.322], [0.475, 0.235, 12.086], [1.863, 8.466, 14.819], [4.528, 7.984, 17.478], [9.976, 3.54, 20.449], [5.546, 4.461, 16.074], [5.599, 9.821, 12.07], [6.716, 7.565, 13.703], [8.848, 7.758, 15.112], [3.279, 3.602, 18.052], [3.048, 6.079, 20.977], [1.859, 6.685, 10.758], [5.709, 2.403, 18.856], [4.929, 4.904, 19.894]]}, "structure_after_r2SCAN": {"cell_angstrom": [10.5, 10.5, 30.0], "elements": "O O Si O O O O O O Si Si Si Si O O Si O Si O O O Si Si O O Si O O Si O O O O Si O Si Si O O Si O O O O O O O O Si O O O Si O O O O Si Si Si Si O Si Si O O O O O Si O O Hf O O Hf O Hf Hf O O O Hf Hf O O Hf O Hf O Hf O O O Hf O Hf O O O O O Hf O O O O O O O O O O O O O O O O Hf O O Hf Hf O O O Hf O O Hf Hf O O O Hf O O Hf Hf O Hf Hf Hf O Ba Po O O O O Po Ba Ba O Ba O O O Ba O Ba", "tags": "110010010100100011101110111010101001111001101001011001010110000100111010212121212121211122222212111112212222111211112111111211222211222212212122111111111111111111", "positions_angstrom": [[9.497, 2.249, 10.11], [4.334, 8.582, 10.06], [0.344, 5.976, 6.372], [9.718, 9.804, 5.561], [4.59, 2.943, 10.921], [4.152, 6.838, 8.059], [7.251, 0.693, 5.445], [0.265, 8.115, 12.427], [0.529, 8.757, 7.679], [8.227, 2.555, 11.068], [0.458, 9.596, 9.052], [3.5, 6.407, 6.632], [3.337, 5.392, 14.013], [6.832, 5.11, 6.922], [0.654, 3.058, 8.104], [5.507, 4.121, 6.791], [7.01, 10.408, 9.864], [7.26, 10.196, 11.416], [7.927, 5.819, 9.218], [6.113, 8.684, 8.065], [9.833, 5.538, 13.557], [5.577, 3.766, 9.906], [7.043, 6.26, 10.53], [4.323, 5.068, 6.175], [4.882, 9.209, 14.583], [10.187, 9.371, 11.636], [4.038, 4.439, 12.888], [5.189, 3.599, 8.299], [0.419, 2.067, 9.367], [5.562, 2.706, 5.919], [4.302, 6.741, 14.284], [8.28, 10.356, 7.648], [8.787, 3.373, 12.371], [6.818, 10.139, 8.332], [4.544, 0.043, 5.529], [2.011, 1.114, 11.613], [4.115, 2.859, 12.513], [3.565, 8.449, 12.478], [9.67, 9.421, 10.07], [5.759, 1.071, 6.082], [3.595, 9.379, 7.679], [2.044, 6.067, 13.335], [7.087, 3.194, 10.14], [9.48, 6.137, 7.302], [2.61, 2.171, 12.702], [8.721, 3.647, 7.652], [3.735, 7.748, 5.67], [1.572, 9.002, 10.024], [0.486, 8.895, 6.045], [7.624, 1.257, 11.833], [6.805, 7.77, 10.882], [1.92, 6.02, 6.85], [4.563, 8.34, 8.483], [7.919, 5.687, 11.773], [1.916, 9.595, 5.6], [5.648, 5.343, 10.332], [0.292, 7.362, 5.476], [4.295, 9.454, 11.425], [8.472, 4.86, 13.05], [8.717, 0.44, 6.177], [3.476, 9.358, 6.051], [0.119, 4.393, 5.893], [10.071, 3.192, 6.888], [3.662, 8.264, 14.12], [9.642, 1.796, 6.175], [0.574, 0.648, 8.675], [3.335, 0.238, 11.257], [1.612, 2.167, 10.433], [5.06, 1.981, 13.484], [8.234, 5.179, 7.789], [8.568, 9.558, 12.242], [5.866, 0.78, 7.678], [7.363, 6.432, 22.957], [8.668, 10.23, 17.968], [5.614, 7.545, 22.666], [9.03, 7.531, 20.333], [7.362, 5.058, 24.429], [1.945, 10.483, 20.183], [2.115, 3.768, 24.057], [5.563, 2.168, 16.411], [3.865, 5.059, 24.428], [7.329, 0.993, 20.817], [9.114, 9.018, 24.052], [0.41, 7.001, 14.382], [2.116, 10.273, 22.47], [10.908, 1.24, 20.837], [2.334, 5.129, 17.161], [10.768, 6.535, 20.888], [3.863, 6.432, 22.954], [3.863, 10.308, 24.429], [10.864, 1.185, 22.953], [10.864, 5.061, 24.429], [3.864, 2.618, 24.483], [7.364, 7.868, 24.482], [2.067, 7.261, 20.184], [2.115, 5.022, 22.473], [8.972, 8.412, 17.056], [2.657, 8.902, 19.172], [10.932, 8.747, 17.079], [7.075, 0.304, 15.588], [6.845, 7.752, 16.71], [9.112, 5.023, 22.474], [9.114, 3.768, 24.056], [0.991, 3.641, 17.562], [10.864, 2.62, 24.481], [3.863, 7.867, 24.479], [5.614, 2.296, 22.666], [10.864, 7.871, 24.48], [8.806, 2.378, 16.356], [1.107, 6.13, 15.956], [4.238, 6.49, 17.391], [9.112, 10.272, 22.469], [7.345, 4.9, 14.169], [7.831, 9.134, 20.327], [3.343, 4.57, 15.378], [5.926, 10.689, 18.448], [9.113, 7.547, 22.665], [1.508, 0.763, 18.307], [10.641, 9.204, 20.236], [7.458, 1.374, 17.495], [3.896, 0.638, 20.594], [7.59, 6.36, 20.869], [1.798, 10.008, 16.6], [7.363, 1.182, 22.956], [5.521, 8.202, 19.443], [1.813, 5.877, 18.9], [10.863, 10.311, 24.422], [2.115, 9.018, 24.053], [5.613, 10.27, 22.472], [2.115, 2.299, 22.666], [9.154, 10.749, 20.18], [5.214, 0.7, 15.043], [5.615, 5.02, 22.471], [7.365, 2.618, 24.482], [7.364, 10.309, 24.428], [5.614, 9.016, 24.055], [9.194, 1.956, 18.913], [9.114, 2.299, 22.665], [3.863, 1.182, 22.957], [10.53, 2.008, 17.371], [2.113, 7.548, 22.664], [5.937, 10.015, 20.369], [10.863, 6.433, 22.957], [5.615, 3.767, 24.055], [9.05, 7.052, 18.434], [9.152, 1.196, 14.155], [4.47, 2.014, 18.206], [0.657, 0.854, 15.778], [3.702, 0.328, 16.36], [0.625, 0.27, 12.032], [2.271, 8.596, 14.879], [5.062, 8.331, 17.506], [10.647, 3.996, 20.32], [5.981, 4.767, 16.222], [5.766, 9.89, 12.042], [7.059, 7.66, 13.765], [9.264, 7.994, 15.081], [3.84, 3.921, 18.053], [3.706, 6.567, 20.89], [2.062, 6.759, 10.858], [6.344, 2.815, 18.646], [5.574, 5.28, 19.884]]}, "run_times": ["melt and quench of 2 cells with the learned potential PET-MAD, 64 runs (162 atoms): 1,970 to 12,846 s each on 4 vCPUs (AMD EPYC, Intel Xeon).", "r²SCAN relaxation, 128 runs (162 atoms): 371 to 2,532 s each on 16 vCPUs (AMD EPYC, Intel Xeon).", "HSE06 single point, 4 runs (162 atoms): 584 to 1,464 s each on 16 vCPUs (AMD EPYC, Intel Xeon)."]}